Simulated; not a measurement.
{"formula": "Zr3PdC", "space_group": "Cmcm", "property": "orbital make-up of the electronic states", "method": {"name": "r²SCAN, with Löwdin's projections of the states", "program": "our DFT code", "known_error": "In our tests on 61 crystals, our DFT code and VASP agreed within 0.05 eV on a centre and 1 point on a share nine times in ten, but another choice of orbitals often changes a share by 10 to 60% of itself, and typically moves a centre by 0.1 eV, or by 0.3 for an early metal's d and 0.7 for a metal's p."}, "notes": ["Our DFT code projects the states on free atoms' orbitals, made orthogonal by Löwdin's method, and our own script averages over energy, so counts and shares are approximate.", "A shell's centre is the mean energy of the middle 80% of its filled states, over all its element's atoms, and its marks are the means around their 10% and 90% points. Its count includes its share of the bonds, so a formally empty shell has one too.", "Energies are from the Fermi level, and states are counted down to −12 eV, or −17 for Zr 4d and C 2p. A shell may have gaps between its marks, so its centre is a mean and needn't be a level. Weight in a distant band can pull a mark far out, and the centre too.", "Densities of states are of both spins, and are converged to about 5%, except beside narrow peaks and in dips. Those at the Fermi level are averaged over about 0.1 eV, so beside a steep edge they take in its tail.", "The rest of the states lies in shells that aren't named, such as most elements' outer s, or in no orbital, as between the atoms. Most metals' empty p shells aren't projected on, so their neighbours' counts and shares take in part of that weight."], "values": {"filled_shells": {"Zr 4d": {"electrons_per_atom": 2.9, "centre_eV": -2.05, "lower_mark_eV": -5.3, "upper_mark_eV": -0.3}, "Pd 4d": {"electrons_per_atom": 9.2, "centre_eV": -3.72, "lower_mark_eV": -4.4, "upper_mark_eV": -2.7}, "C 2p": {"electrons_per_atom": 3.3, "centre_eV": -3.0, "lower_mark_eV": -4.5, "upper_mark_eV": -1.7}}, "states_at_the_fermi_level_per_eV_per_atom": 0.54, "mean_states_per_eV_per_atom_in_ranges_from_the_fermi_level": {"−1.5 to 0 eV": 0.78, "−0.3 to 0 eV": 0.89, "0 to 0.3 eV": 0.51, "0 to 1.5 eV": 0.65}, "shares_at_the_fermi_level_percent": {"Zr 4d": 73, "Pd 4d": 7, "C 2p": 4, "the rest": 17}, "states_at_the_fermi_level_per_eV_per_atom_of_its_element": {"Zr 4d": 0.65, "Pd 4d": 0.18, "C 2p": 0.094}}, "structure": {"cell": {"a": 3.344, "b": 11.757, "c": 9.015}, "sites": [["Zr", "4c", 0, 0.0583, 0.25], ["Zr", "8f", 0, 0.3738, 0.0599], ["Pd", "4c", 0, 0.7489, 0.25], ["C", "4a", 0, 0, 0]], "relaxed_in": "r²SCAN", "starting_structure": "a calculated one from the Open Quantum Materials Database"}, "ground_state": {"method": "r²SCAN", "program": "our DFT code", "energy_above_hull_meV_per_atom": 0, "magnetic_order": "none"}, "notes_on_the_results": {"notes": ["Within 1.5 eV of the Fermi level the density of states, per eV and atom and averaged over about 0.1 eV, is highest (1.05) at −0.70 eV. It stays above half of that from −0.93 to +0.03 eV. Within 1.5 eV of the Fermi level it is lowest (0.41) at the lower end of that range."]}, "run_times": {"this_property": ["Our DFT code, r²SCAN single point with density of states (10 atoms, 484 k-points, 3,200-point k-mesh for the density of states): 36 s on 16 vCPUs (AMD EPYC)."]}}